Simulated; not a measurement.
{"formula": "Fe6AlSn", "space_group": "P4/mmm", "property": "magnetic moments under pressure", "method": {"name": "r²SCAN, from cells of slightly less and more volume with the shape and atoms relaxed, at 0 K", "program": "dft", "known_error": "In our tests of r²SCAN on three strongly magnetic metals, the net moment's fall with pressure was within 12% of the measured one in two of them, but three times too small in YFe₂, and in 29 crystals whose d ln m/d ln V was 1 or more, another meta-GGA found no magnetic order in half, and typically differed by a factor of two in the rest."}, "notes": ["The values leave out spin–orbit coupling.", "The remaining notes are on the crystal's structure and ground state.", "r²SCAN puts the magnetic metals Cr, Fe and Co too low in energy beside many of their compounds, so one that has been made can seem unstable, most of all where that element is among its competing phases. r²SCAN puts grey tin, the reference for Sn, about 0.1 eV per atom too far below white tin, the metal (against the real difference in Mehl et al., arXiv:2010.07168). So a metal's formation energy can be about 0.1 eV too high for each Sn atom, as our fit to measured intermetallics also finds, with a wide scatter. That changes its energy above the hull only where elemental Sn is a competing phase.", "r²SCAN can give a metal moments that are too large, or that the real one lacks, and can choose the wrong order."], "caution": "Some of these results are doubtful; see the notes after them.", "structure": {"cell": {"a": 3.92, "c": 6.76}, "sites": [["Fe", "1a", 0, 0, 0], ["Fe", "1d", 0.5, 0.5, 0.5], ["Fe", "4i", 0, 0.5, 0.2638], ["Al", "1b", 0, 0, 0.5], ["Sn", "1c", 0.5, 0.5, 0]], "relaxed_in": "r²SCAN", "starting_structure": "a calculated one from the Open Quantum Materials Database"}, "values": {"log_moment_slope_with_log_volume": null, "hydrostatic_bulk_modulus_GPa": null}, "ground_state": {"method": "r²SCAN", "program": "dft", "energy_above_hull_meV_per_atom": 86, "magnetic_order": "ferromagnetic"}, "notes_on_the_results": {"notes": ["Under pressure the cell's shape doesn't follow smoothly, so the numbers that follow may be far off, and don't count as results. With 2% less and more volume (steps of 0.02 in ln V), and the shape and atoms relaxed, in the same magnetic order, the pressure changes by +3.21 and −2.82 GPa, which is a bulk modulus of 151 GPa. Each 1% of volume changes a by 0.26% and c by 0.48%. The integral of the spin density's size, which is 2.16 μB per atom, changes by −1.22% when squeezed and by +1.30% when stretched, so d ln m/d ln V is 0.63. The net moment changes by −0.154 and +0.180 μB per formula unit.", "The remaining notes are on the crystal's structure and ground state.", "The crystal's relaxation moved far from the starting structure."]}, "run_times": {"this_property": ["r²SCAN relaxation in a fixed cell, 7 runs (8 atoms, 810 k-points, spin-polarised): from 13 s (2 steps) to 21 s (3 steps) on 16 vCPUs (AMD EPYC), summing to 1.9 min."]}}